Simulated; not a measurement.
{"formula": "Fe2TeO6", "space_group": "P4_2/mnm", "property": "pair of antisites", "of": {"defect": "Fe and Te on each other's sites", "charge": 0}, "method": {"name": "r²SCAN+U (U = 2.5 eV on Fe) supercell, relaxed in a fixed cell", "program": "dft", "known_error": "It wasn't checked against measurement; in our tests larger cells changed it by up to 0.52 eV, and may change it by more where the two atoms aren't neighbours or leave their sites."}, "notes": ["Two nearby atoms of unlike elements, from among Fe and Te, were exchanged in an antiferromagnetic supercell of 90 atoms that repeats every 10.2 Å, and all atoms were relaxed in the fixed cell.", "Only the neutral defect was calculated, though in a crystal with a gap a charged one may cost less.", "The values leave out spin–orbit coupling.", "The remaining notes are on the crystal's structure and ground state.", "In our tests on oxides, the gap in r²SCAN with a U missed measured ones by 0.5 eV on average, and was about as often too wide as too narrow.", "r²SCAN+U can choose the wrong magnetic order, or give one to a crystal that really has none."], "caution": "Some of these results are doubtful; see the notes after them.", "values": {"energy_to_exchange_two_nearby_atoms_eV": 1.79}, "structure": {"cell": {"a": 4.618, "c": 9.126}, "sites": [["Fe", "4e", 0, 0, 0.3348], ["Te", "2a", 0, 0, 0], ["O", "4f", 0.2961, 0.2961, 0], ["O", "8j", 0.3077, 0.3077, 0.3396]], "relaxed_in": "r²SCAN+U (U = 2.5 eV on Fe)", "starting_structure": "a measured one from the Crystallography Open Database"}, "ground_state": {"method": "r²SCAN+U", "program": "dft", "energy_above_hull_meV_per_atom": 0, "magnetic_order": "antiferromagnetic"}, "notes_on_the_results": {"notes": ["The pair is Fe–Te (3.06 Å), whose exchange takes 1.79 eV.", "The mean distance to the atoms that were nearest to each site goes from 2.02 to 1.93 Å with Te on Fe's site (6 O) and from 1.93 to 2.03 Å with Fe on Te's site (6 O, which end at 1.93 to 2.15 Å).", "The exchanged atoms' moments: Fe +3.9 μB, against −4.0 on its own site. Each is counted in a sphere whose size follows the atom's shortest bond, so part of a change can come from that. It has a net moment of 10.00 μB. The crystal's gap in r²SCAN+U is 2.25 eV, and the swap leaves 1.0 electrons in it, about 0.4 eV above the valence band. Further filled levels lie up to about 0.2 eV above the valence band.", "With a U, electrons can settle in several states. Those beside the swap weren't fully searched, and no start moved an electron between atoms, so a lower state may have been missed.", "A learned potential (PET-OMat) gave DFT its first guess, and found no other low minimum by pushing the atoms around this pair, leaving aside any in which it goes back."]}, "run_times": {"this_property": ["The learned potential PET-OMat, relaxations of a supercell with an antisite pair (90 atoms, 1 defect position): 58 s on 16 vCPUs (AMD EPYC).", "r²SCAN+U relaxation in a fixed cell, 3 runs (90 atoms, 8 k-points, spin-polarised): from 59 s (5 steps) to 78 s (4 steps) on 16 vCPUs (AMD EPYC), summing to 3.5 min.", "r²SCAN+U single point, 2 runs (90 atoms, spin-polarised): 63 s (8 k-points) and 1.7 min (18 k-points) on 16 vCPUs (AMD EPYC).", "r²SCAN+U single point, 2 runs (18 atoms, spin-polarised): 17 s (40 k-points) and 34 s (90 k-points) on 4 vCPUs (AMD EPYC).", "Together these used 2.0 vCPU-hours.", "Its runs, timed or not, include those on the perfect crystal."]}}